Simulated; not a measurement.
{"material": "amorphous SiO₂/largely crystalline HfO₂ with an oxide layer of 75% Ta and 25% Y", "family": "dipole layers between amorphous silica and largely crystalline hafnia", "design": {"dopant": "Ta", "codopant": "Y", "share": 25}, "added_cations_1e14_per_cm2": {"Ta": 5.44, "Y": 1.81}, "method": "Learned potentials made this structure. NEP89 quenched the two films, and PET-MAD relaxed them, and then, with every mass set to 25 u, melted the middle of the stack at 5000 K, held it at 3200 K for 4.5 ps, cooled it to 1400 K in 9 ps and then to 100 K, and relaxed it. r²SCAN at 500 eV (PAW, Γ point, dipole correction) then relaxed it for up to 12 steps, towards 0.12 eV/Å. Atoms tagged 0 stayed where the potentials put them, and those tagged 2 moved as one body. The undoped stacks' and crystalline oxides' values were calculated beforehand in the DFT code, with the same PAW files. A threshold shift is the vacuum step of a blank, which is the same stack with a layer of HfO₂, less this stack's.", "check_against_measurements": "This method missed its check: for six elements, differences between mean shifts were 0.32 V off, where 0.25 was allowed and predicting no change gives 0.44. That supports a large change's direction, and not its size. The other quantities are unchecked. Measured with Y alone, in other stacks: −0.14 V for 0.1 nm of its oxide, and −0.22 V for 0.7 nm (Zheng et al., IEEE Transactions on Electron Devices, 2022).", "limits": "There is no silicon channel, gate metal or fixed charge, and the layer was put at the interface by hand. The potentials have no explicit long-range electrostatics. PET-MAD's energies favour large dipoles more than r²SCAN's do, so it probably exaggerates differences between layers. The slab's free faces can set its gap. The melt's height is fixed by an assumed volume for each oxide, which the added thickness mostly repeats.", "note": "This is one small glass. Its step scatters from glass to glass by 0.6 to 1.2 V, depending on the layer, so only the mean of many is a prediction. A state's shares are as the DFT code divides it among the atoms, and another division would give other shares.", "zero_of_the_shifts": "The blank only adds HfO₂ to HfO₂, which should shift nothing, yet its vacuum step lies 0.26 ± 0.05 V from that of the stack with no layer, for an unknown cause. So the zero of these shifts is unsure by about that much, and those from the blank were mostly more negative than the measured ones. This layer's mean shift is negative from the blank and positive from the stack with no layer, so the calculation doesn't show which way it moves a threshold.", "threshold_shift_of_all_cells_V": {"mean": -0.207, "standard_error": 0.069, "cells": 126, "mean_from_the_stack_with_no_layer": 0.056}, "r2SCAN": {"vacuum_step_hafnia_less_silica_eV": -0.577, "slab_gap_eV": 3.43, "highest_filled_state_shares": {"Si": 0.0, "O": 0.95, "Hf": 0.05, "Ta": 0.0, "Y": 0.0}, "lowest_empty_state_shares": {"Si": 0.0, "O": 0.35, "Hf": 0.04, "Ta": 0.6, "Y": 0.0}, "threshold_shift_V": -1.445, "largest_force_left_eV_per_angstrom": 0.205, "dopants": {"Ta": {"effective_coordination_number": 4.92, "oxygen_bond_angstrom": 1.93, "share_of_its_oxygens_on_Si": 0.2, "share_of_its_oxygens_on_Hf": 0.52}, "Y": {"effective_coordination_number": 5.58, "oxygen_bond_angstrom": 2.284, "share_of_its_oxygens_on_Si": 0.25, "share_of_its_oxygens_on_Hf": 0.75}}, "Si_O_Si_bridges": 43, "oxygens_on_one_Si": 10, "O_O_bonds": 0}, "structure_from_the_learned_potentials": {"cell_angstrom": [10.5, 10.5, 30.0], "elements": "Si O Si O Si O Si Si O O O Si O Si O O O Si O O O O Si O Si O O O O Si O O O O O O Si Si Si Si Si O O O O O Si O O O O O O O O O Si O O O Si Si O O O Si O Si O O Si Si O O Hf Hf O O Hf O Hf O O O O Hf Hf O Hf O Hf O O Hf O O O O O Hf O Hf O O O O Hf O O O O Hf O O Hf O O Hf Hf O O Hf O Hf Hf O Hf O O O Hf O O O Hf O O O O O O Hf Hf O Ta Y O O O O O O O O Ta Ta O Ta Y O O O O O O O Ta O Ta O", "tags": "01010000111111011111110110011001001011101000011110000010000101001101001012122112212112211222111221112121111122121111221112221212122122122212122211111111111111111111111111", "positions_angstrom": [[3.743, 9.258, 7.44], [6.219, 4.598, 9.672], [0.996, 9.025, 6.599], [5.049, 3.073, 11.489], [5.669, 6.847, 7.606], [3.729, 0.395, 7.654], [1.188, 6.043, 6.279], [9.689, 3.949, 6.048], [8.23, 8.538, 11.905], [9.87, 6.387, 11.783], [7.328, 2.999, 12.642], [8.727, 1.14, 9.447], [1.054, 7.95, 10.531], [1.915, 4.476, 10.888], [6.398, 7.084, 9.031], [7.872, 9.62, 15.743], [0.991, 7.361, 13.341], [7.339, 6.069, 16.977], [1.625, 1.217, 12.757], [8.968, 10.21, 10.146], [7.836, 4.615, 16.494], [2.098, 5.945, 11.518], [3.985, 4.706, 6.401], [8.341, 0.608, 12.534], [0.967, 2.593, 13.287], [5.349, 4.508, 5.475], [6.988, 3.467, 7.309], [8.861, 2.29, 10.581], [2.52, 9.361, 12.891], [10.188, 5.199, 8.714], [9.614, 4.097, 7.675], [0.04, 9.763, 12.268], [8.946, 6.193, 8.998], [3.477, 3.138, 6.639], [0.537, 4.497, 9.96], [4.702, 2.614, 8.721], [5.744, 2.726, 12.926], [8.425, 6.963, 12.181], [4.855, 3.66, 9.976], [4.295, 1.884, 7.336], [8.606, 2.182, 12.19], [2.595, 9.152, 6.291], [4.532, 5.652, 7.651], [8.241, 4.316, 5.342], [0.747, 9.041, 8.209], [3.3, 4.221, 10.07], [0.893, 6.947, 11.791], [7.409, 6.118, 11.281], [8.001, 6.923, 13.748], [8.18, 1.117, 6.304], [0.695, 7.567, 5.932], [9.844, 1.242, 8.314], [0.072, 10.287, 6.11], [0.232, 5.026, 5.462], [1.888, 10.322, 10.414], [2.716, 5.594, 5.876], [6.854, 4.629, 6.157], [5.634, 1.477, 6.524], [7.288, 1.22, 8.715], [5.549, 3.619, 14.297], [9.772, 1.103, 6.662], [9.029, 9.897, 11.721], [5.046, 8.304, 7.104], [3.22, 8.6, 8.833], [5.328, 1.256, 13.421], [7.288, 5.891, 9.691], [6.85, 6.189, 6.667], [1.749, 8.964, 9.487], [0.929, 5.877, 7.89], [10.278, 2.436, 5.864], [1.562, 10.316, 12.008], [7.044, 1.832, 7.219], [6.174, 6.646, 15.962], [3.064, 3.107, 22.645], [6.389, 3.179, 16.02], [1.816, 6.599, 24.231], [5.919, 4.853, 24.655], [6.963, 1.24, 20.73], [2.768, 10.117, 20.396], [0.669, 4.85, 24.658], [1.816, 3.101, 24.231], [4.673, 7.933, 17.616], [8.314, 3.1, 22.645], [4.224, 10.172, 18.957], [3.969, 2.95, 19.0], [9.728, 8.349, 23.127], [7.066, 3.101, 24.232], [4.21, 4.653, 21.016], [0.061, 1.33, 19.174], [0.671, 8.35, 24.651], [4.478, 8.353, 23.127], [5.593, 10.103, 22.842], [1.699, 0.236, 18.372], [5.472, 4.805, 19.364], [9.48, 1.326, 20.951], [0.671, 1.352, 24.654], [8.313, 6.604, 22.644], [8.139, 2.168, 15.916], [1.599, 1.426, 20.575], [1.645, 1.083, 16.556], [3.112, 4.855, 24.603], [8.143, 3.168, 20.507], [0.342, 6.598, 22.842], [6.97, 6.156, 18.527], [2.047, 8.24, 20.341], [10.166, 1.146, 16.927], [8.156, 9.996, 20.517], [9.379, 8.363, 21.059], [0.344, 3.102, 22.841], [3.062, 10.1, 22.643], [1.656, 4.762, 20.531], [9.728, 4.849, 23.128], [9.409, 4.822, 21.009], [5.201, 4.279, 17.223], [2.725, 3.116, 20.659], [0.119, 5.499, 16.483], [8.363, 1.355, 24.603], [1.815, 10.1, 24.228], [8.424, 6.542, 20.474], [4.204, 1.359, 20.973], [1.486, 2.951, 17.729], [9.729, 1.352, 23.127], [5.92, 1.351, 24.656], [7.064, 6.602, 24.23], [5.509, 1.332, 19.354], [3.113, 8.351, 24.602], [2.778, 6.391, 20.527], [3.112, 1.353, 24.596], [4.453, 8.896, 21.011], [8.36, 4.852, 24.6], [4.478, 4.853, 23.128], [6.714, 10.12, 18.744], [8.364, 8.352, 24.603], [8.312, 10.103, 22.646], [8.047, 0.494, 17.094], [5.592, 3.102, 22.843], [3.063, 6.602, 22.644], [5.921, 8.354, 24.654], [6.966, 4.928, 20.71], [0.34, 10.1, 22.841], [3.528, 2.08, 16.257], [4.48, 1.351, 23.126], [7.066, 10.102, 24.232], [5.592, 6.604, 22.84], [3.231, 3.678, 17.232], [9.854, 3.416, 16.575], [2.509, 10.234, 15.369], [9.206, 10.352, 18.806], [1.039, 2.612, 14.921], [9.694, 6.832, 18.856], [0.334, 8.5, 15.748], [3.178, 7.543, 15.212], [7.007, 8.217, 20.343], [1.701, 3.608, 12.249], [1.814, 8.552, 14.538], [3.345, 6.759, 16.992], [6.005, 1.268, 16.837], [10.383, 7.129, 17.163], [4.702, 0.257, 15.112], [2.95, 5.08, 16.024], [1.785, 7.445, 17.654], [9.877, 2.743, 12.982], [4.761, 6.768, 19.887], [8.442, 7.225, 16.556], [3.306, 5.431, 18.493], [6.612, 3.057, 19.053], [5.36, 8.541, 19.387], [5.631, 8.87, 14.42], [7.109, 8.027, 15.008], [9.346, 2.922, 18.803]]}, "structure_after_r2SCAN": {"cell_angstrom": [10.5, 10.5, 30.0], "elements": "Si O Si O Si O Si Si O O O Si O Si O O O Si O O O O Si O Si O O O O Si O O O O O O Si Si Si Si Si O O O O O Si O O O O O O O O O Si O O O Si Si O O O Si O Si O O Si Si O O Hf Hf O O Hf O Hf O O O O Hf Hf O Hf O Hf O O Hf O O O O O Hf O Hf O O O O Hf O O O O Hf O O Hf O O Hf Hf O O Hf O Hf Hf O Hf O O O Hf O O O Hf O O O O O O Hf Hf O Ta Y O O O O O O O O Ta Ta O Ta Y O O O O O O O Ta O Ta O", "tags": "01010000111111011111110110011001001011101000011110000010000101001101001012122112212112211222111221112121111122121111221112221212122122122212122211111111111111111111111111", "positions_angstrom": [[3.743, 9.258, 7.44], [6.327, 4.63, 9.713], [0.996, 9.025, 6.599], [5.152, 3.078, 11.455], [5.669, 6.847, 7.606], [3.729, 0.395, 7.654], [1.188, 6.043, 6.279], [9.689, 3.949, 6.048], [8.549, 8.699, 12.452], [10.066, 6.525, 11.73], [7.539, 3.293, 12.454], [8.726, 1.11, 9.455], [1.007, 8.32, 10.597], [2.023, 4.699, 10.752], [6.398, 7.084, 9.031], [7.934, 10.01, 15.517], [1.342, 7.561, 13.21], [7.782, 6.496, 16.64], [1.908, 1.656, 12.32], [8.853, 10.201, 10.269], [8.234, 5.01, 16.187], [2.223, 6.26, 11.064], [3.985, 4.706, 6.401], [8.439, 0.83, 12.618], [1.204, 2.894, 13.084], [5.349, 4.508, 5.475], [6.988, 3.467, 7.309], [8.982, 2.296, 10.521], [2.708, 9.722, 12.599], [10.188, 5.199, 8.714], [9.614, 4.097, 7.675], [0.209, 10.224, 12.222], [8.946, 6.193, 8.998], [3.477, 3.138, 6.639], [0.584, 4.52, 9.933], [4.702, 2.614, 8.721], [5.976, 3.004, 12.87], [8.632, 7.011, 12.238], [4.94, 3.685, 9.956], [4.295, 1.884, 7.336], [8.778, 2.36, 12.138], [2.595, 9.152, 6.291], [4.532, 5.652, 7.651], [8.241, 4.316, 5.342], [0.747, 9.041, 8.209], [3.412, 4.296, 10.022], [1.065, 7.155, 11.7], [7.544, 6.436, 11.22], [8.188, 6.704, 13.729], [8.18, 1.117, 6.304], [0.695, 7.567, 5.932], [9.844, 1.242, 8.314], [0.072, 10.287, 6.11], [0.232, 5.026, 5.462], [1.949, 10.581, 10.16], [2.716, 5.594, 5.876], [6.854, 4.629, 6.157], [5.634, 1.477, 6.524], [7.288, 1.22, 8.715], [5.814, 4.082, 14.08], [9.772, 1.103, 6.662], [9.149, 10.1, 11.86], [5.046, 8.304, 7.104], [3.22, 8.6, 8.833], [5.773, 1.59, 13.624], [7.347, 5.96, 9.701], [6.85, 6.189, 6.667], [1.779, 9.116, 9.445], [0.929, 5.877, 7.89], [10.278, 2.436, 5.864], [1.718, 10.677, 11.768], [7.044, 1.832, 7.219], [6.557, 7.085, 15.705], [3.53, 3.511, 22.307], [6.796, 3.575, 15.729], [2.282, 7.003, 23.894], [6.385, 5.257, 24.317], [7.433, 1.637, 20.39], [3.229, 10.538, 20.045], [1.135, 5.254, 24.32], [2.282, 3.505, 23.894], [5.053, 8.419, 17.247], [8.78, 3.504, 22.308], [4.677, 10.607, 18.578], [4.408, 3.357, 18.683], [10.193, 8.753, 22.789], [7.532, 3.506, 23.894], [4.66, 5.07, 20.681], [0.494, 1.71, 18.863], [1.137, 8.754, 24.314], [4.944, 8.757, 22.789], [6.059, 10.507, 22.504], [2.118, 0.575, 18.074], [5.923, 5.234, 19.041], [9.942, 1.725, 20.627], [1.137, 1.756, 24.316], [8.779, 7.008, 22.307], [8.536, 2.527, 15.6], [2.055, 1.835, 20.238], [2.076, 1.402, 16.261], [3.578, 5.259, 24.266], [8.59, 3.585, 20.187], [0.808, 7.002, 22.504], [7.413, 6.589, 18.192], [2.536, 8.656, 20.003], [10.58, 1.498, 16.632], [8.594, 10.364, 20.197], [9.837, 8.76, 20.715], [0.81, 3.506, 22.503], [3.528, 10.505, 22.306], [2.111, 5.171, 20.189], [10.194, 5.253, 22.79], [9.866, 5.221, 20.659], [5.625, 4.661, 16.922], [3.171, 3.523, 20.336], [0.536, 5.861, 16.132], [8.829, 1.759, 24.265], [2.28, 10.504, 23.891], [8.871, 6.945, 20.145], [4.654, 1.761, 20.642], [1.893, 3.304, 17.432], [10.194, 1.756, 22.79], [6.386, 1.755, 24.319], [7.53, 7.006, 23.892], [5.973, 1.753, 19.032], [3.579, 8.756, 24.264], [3.234, 6.793, 20.193], [3.578, 1.757, 24.259], [4.94, 9.35, 20.653], [8.826, 5.257, 24.262], [4.944, 5.257, 22.79], [7.168, 10.488, 18.449], [8.829, 8.756, 24.266], [8.778, 10.507, 22.308], [8.479, 0.873, 16.818], [6.058, 3.506, 22.505], [3.529, 7.006, 22.307], [6.387, 8.758, 24.316], [7.417, 5.367, 20.392], [0.806, 10.504, 22.504], [3.96, 2.38, 16.033], [4.946, 1.756, 22.788], [7.532, 10.506, 23.895], [6.058, 7.008, 22.502], [3.638, 4.025, 16.934], [10.257, 3.778, 16.28], [3.015, 10.519, 15.145], [9.649, 10.715, 18.496], [1.39, 2.852, 14.684], [10.144, 7.198, 18.507], [0.709, 8.953, 15.439], [3.606, 7.857, 14.841], [7.451, 8.591, 20.012], [1.84, 4.121, 12.257], [2.214, 8.898, 14.276], [3.81, 7.112, 16.641], [6.466, 1.732, 16.744], [10.809, 7.493, 16.823], [5.269, 0.402, 15.235], [3.389, 5.409, 15.704], [2.233, 7.82, 17.243], [10.096, 2.933, 12.835], [5.193, 7.192, 19.532], [8.889, 7.638, 16.19], [3.744, 5.832, 18.154], [7.044, 3.501, 18.785], [5.805, 8.958, 19.033], [5.953, 9.085, 14.02], [7.474, 8.351, 14.593], [9.753, 3.28, 18.463]]}, "run_times": ["melt and quench of 2 cells with the learned potential PET-MAD, 64 runs (170 atoms): 2,291 to 6,774 s each on 4 vCPUs (AMD EPYC, Intel Xeon).", "r²SCAN relaxation, 128 runs (170 atoms): 118 to 1,296 s each on 16 vCPUs (AMD EPYC, Intel Xeon).", "HSE06 single point, 4 runs (170 atoms): 442 to 1,157 s each on 16 vCPUs (AMD EPYC)."]}